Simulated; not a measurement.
{"formula": "UGeTe4", "space_group": "Cmc2_1", "property": "magnetic ordering temperature, exchange couplings and magnons", "method": {"name": "r²SCAN linear response, with a classical Monte Carlo", "program": "The DFT code and UppASD 6.0.2", "known_error": "Our tests had too few crystals with such spins to give its error."}, "notes": ["The spins are turned slightly, with all the electrons free to relax, and the energy is mapped on E = −Σ J e·e over pairs of unit vectors, so a positive J favours parallel spins.", "The response is on a k-mesh of 32 points, with 252 empty bands and a smearing of 0.05 eV.", "The Curie–Weiss temperature is much rougher than an ordering temperature, and can have the wrong sign where couplings compete.", "With the same couplings, quantum spins S would have mean-field and Curie–Weiss temperatures (S + 1)/S times as large as these classical ones.", "The remaining notes are on the crystal's structure and ground state.", "A partly filled 5f shell has several states in r²SCAN, and a calculation can end in one that is up to 0.1 eV per atom above the lowest, with another gap and another ranking of the magnetic orders.", "The ground state's moments on uranium are the spins alone, without the orbital moments that spin–orbit coupling brings. The real moments on uranium, and their order, may be quite different, or they may vanish.", "With moments on an open 5f shell, the gap in r²SCAN+rVV10 was typically one to two thirds of HSE06's in our tests, both without spin–orbit coupling, which may narrow them.", "With spin–orbit coupling a gap in r²SCAN+rVV10 is usually too narrow, so it needn't be nearer the real one than the gap without.", "r²SCAN+rVV10 can choose the wrong magnetic order, or give one to a crystal that really has none."], "caution": "Some of these results are doubtful; see the notes after them.", "values": {"neel_temperature_K": null}, "structure": {"cell": {"a": 4.145, "b": 16.379, "c": 11.432}, "sites": [["U", "4a", 0, 0.1556, 0], ["Ge", "4a", 0, 0.2749, 0.2147], ["Te", "4a", 0, 0.1168, 0.733], ["Te", "4a", 0, 0.2112, 0.4317], ["Te", "4a", 0, 0.4029, 0.6894], ["Te", "4a", 0, 0.486, 0.4799]], "relaxed_in": "r²SCAN+rVV10", "starting_structure": "a calculated one from the Alexandria database"}, "ground_state": {"method": "r²SCAN+rVV10", "program": "dft", "energy_above_hull_meV_per_atom": 31, "magnetic_order": "antiferromagnetic"}, "notes_on_the_results": {"notes": ["Because of the f moments of U, none of the figures below is given as a value.", "In this calculation it is an insulator. Its spins are U 2.02 μB, with what they induce around them. Spin–orbit coupling is left out, and the functional describes the f moments of U badly, so what follows may be far from the truth.", "The chief couplings in meV, each with the first atom's number of such neighbours and how their spins lie: U–U +7.57 (2 at 4.14 Å, parallel), −0.54 (4 at 6.82 Å, opposed), −0.96 (2 at 8.29 Å, parallel), −0.12 (4 at 10.28 Å, opposed).", "All of one atom's couplings add up to: U +15.6 meV. In such a sum each counts as positive where it favours this order. The model fades them out between 7 and 14 Å, and each sum is of the faded ones, though the chief couplings are given whole. In the model, parallel spins lie 2.4 meV per spin above this order, with the structure held.", "In the model this order is stable against every small turn, so no spiral, canting or other order lies lower.", "In a classical Monte Carlo (UppASD) it orders at 18 K, against 60 K in mean field. In one direction its order has next to no stiffness, since its layers or chains are hardly coupled or since couplings cancel, and a lone layer or chain of such spins never quite orders. So the Monte Carlo's figure is only an estimate: the temperature at which the order spreads across the finite sample that was simulated, or across one of its layers. Whether and where the real crystal orders would depend on its anisotropy and on quantum fluctuations, which are left out. The Curie–Weiss temperature is +42 K for these classical spins.", "Magnons, by UppASD's linear spin-wave theory without anisotropy: their band is 32 meV wide, and long waves travel at 2.9 km/s in the fastest direction and 0.39 in the slowest.", "In our tests this response put near neighbours' couplings up to about 4 meV too far in favour of the order that it started from. With couplings as weak as these, that can decide whether the order is stable, and raise its temperature and its magnons' energies and speeds."]}, "run_times": {"this_property": ["r²SCAN single point (24 atoms, 20 k-points, spin-polarised, light settings): 1.8 min on 4 vCPUs (Intel Xeon).", "r²SCAN single point with exchange couplings (24 atoms, 32 k-points, spin-polarised): 20 min on 32 vCPUs (Intel Xeon).", "UppASD, classical Heisenberg Monte Carlo temperature scan with the model's ground state and spin waves (4 spins and 104 couplings per cell, supercells of some thousands of spins): 33 s on 16 vCPUs (Intel Xeon).", "Together these used 11 vCPU-hours."]}}